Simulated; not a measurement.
{"formula": "Al4SiO8", "space_group": "C2/m", "property": "Seebeck coefficient against doping and temperature", "of": {"carriers": "holes"}, "method": {"name": "Boltzmann equation at a constant relaxation time, on HSE06's bands with spin–orbit coupling, as our own script fitted them to its levels and r²SCAN's", "program": "The DFT code and BoltzTraP2 26.3.1", "known_error": "In our only tests with gaps over 1 eV in r²SCAN, on three oxides and TiCoSb, whose gaps reach 2.2 eV, it fell short of all 14 measured coefficients, typically by a third."}, "notes": ["BoltzTraP2 interpolated the bands from 172 k-points that symmetry leaves distinct, and misses further points near the edges by about 1 meV.", "Each mass is that of one parabolic band with as many holes and the same conductivity or Seebeck coefficient.", "The values without an axis are for grains of all orientations side by side. In so low a symmetry the axes are the conductivity's principal ones, which are found anew at each doping and temperature.", "While one sign of carrier conducts, the coefficient depends on how the relaxation time changes with energy, and not on its length. The second set of values has scattering in proportion to the density of states, which in doped crystals missed measurements by more, nearly always falling short, and sometimes had the wrong sign.", "Doping only moves the Fermi level in the static crystal's bands, which is crude at 10²¹ per cm³. Phonon drag and polarons are left out, and whether the crystal can be so doped or so heated isn't calculated.", "The remaining notes are on the crystal's structure and ground state.", "The gap in r²SCAN is typically 20 to 30% too narrow, by our tests."], "caution": "Some of these results are doubtful; see the notes after them.", "values": {"net_doping_per_cm3": [1e+18, 1e+19, 1e+20, 1e+21], "seebeck_coefficient_microvolt_per_K": {"300 K": [712, 514, 316, 124], "600 K": [771, 573, 375, 177], "900 K": [803, 604, 406, 208]}, "seebeck_coefficient_with_scattering_by_density_of_states_microvolt_per_K": {"300 K": [682, 484, 288, 110], "600 K": [778, 580, 383, 198], "900 K": [823, 625, 427, 233]}, "seebeck_coefficient_by_axis_microvolt_per_K": {"best conducting": {"300 K": [736, 537, 340, 153], "600 K": [801, 603, 404, 206], "900 K": [827, 628, 430, 229]}, "second": {"300 K": [689, 491, 292, 87], "600 K": [720, 521, 322, 112], "900 K": [739, 541, 342, 136]}, "third": {"300 K": [684, 486, 286, 83], "600 K": [722, 524, 325, 120], "900 K": [749, 551, 352, 151]}}, "conductivity_over_relaxation_time_1e18_per_ohm_m_s": {"300 K": [0.0051, 0.051, 0.51, 4.7], "600 K": [0.0044, 0.044, 0.43, 4.1], "900 K": [0.004, 0.04, 0.39, 3.8]}, "conductivity_over_relaxation_time_by_axis_1e18_per_ohm_m_s": {"best conducting": {"300 K": [0.0077, 0.077, 0.77, 8.1], "600 K": [0.0083, 0.083, 0.83, 8.5], "900 K": [0.0085, 0.085, 0.85, 8.6]}, "second": {"300 K": [0.0059, 0.059, 0.58, 4.7], "600 K": [0.0037, 0.037, 0.37, 2.9], "900 K": [0.0026, 0.026, 0.25, 2.1]}, "third": {"300 K": [0.0018, 0.018, 0.17, 1.3], "600 K": [0.0011, 0.011, 0.11, 0.86], "900 K": [0.00078, 0.0078, 0.076, 0.64]}}, "fermi_level_below_the_valence_band_top_eV": {"300 K": [-0.16, -0.1, -0.04, 0.04], "600 K": [-0.36, -0.24, -0.12, 0.02], "900 K": [-0.58, -0.4, -0.22, -0.02]}, "conductivity_mass_in_electron_masses": {"300 K": [5.5, 5.5, 5.5, 6.0], "600 K": [6.5, 6.5, 6.5, 6.9], "900 K": [7.1, 7.1, 7.2, 7.5]}, "seebeck_mass_in_electron_masses": {"300 K": [5.4, 5.4, 5.4, 4.7], "600 K": [4.3, 4.3, 4.3, 3.9], "900 K": [3.7, 3.7, 3.6, 3.4]}, "highest_power_factor_over_relaxation_time_1e10_W_per_m_K2_s": {"300 K": 8.0, "600 K": 13, "900 K": 16}, "doping_at_that_power_factor_per_cm3": {"300 K": 6e+20, "600 K": 1e+21, "900 K": 1e+21}, "seebeck_coefficient_at_that_power_factor_microvolt_per_K": {"300 K": 170, "600 K": 181, "900 K": 208}, "gap_of_these_bands_eV": 6.63}, "structure": {"cell": {"a": 11.779, "b": 2.854, "c": 9.036, "beta": 125.56}, "sites": [["Al", "4i", 0.2415, 0, 0.6399], ["Al", "4i", 0.4611, 0, 0.2804], ["Si", "2a", 0, 0, 0], ["O", "4i", 0.1116, 0, 0.6974], ["O", "4i", 0.1577, 0, 0.2116], ["O", "4i", 0.3558, 0, 0.5391], ["O", "4i", 0.4427, 0, 0.0728]], "relaxed_in": "r²SCAN", "starting_structure": "a calculated one from the Open Quantum Materials Database"}, "ground_state": {"method": "r²SCAN", "program": "dft", "energy_above_hull_meV_per_atom": 61, "magnetic_order": "none"}, "notes_on_the_results": {"notes": ["The holes are so heavy that they may hop rather than move in bands, which the calculation assumes.", "The bands are r²SCAN's, corrected by a fit to HSE06's own levels at 63 k-points. Near the edges the fit misses a point that is left out of it by about 2 meV, on average.", "The bands have a gap of 6.63 eV, against a gap of 5.54 eV in r²SCAN with spin–orbit coupling.", "Within 0.3 eV of their top, the valence bands have maxima at the zone-boundary point k = (1, 0, −0.5) (one valley). Here k is in the reciprocal axes of the conventional cell. Valleys with a barrier of under 15 meV between them count as one.", "The highest power factor is sought among the dopings of 10¹⁷ to 10²¹ per cm³ that give the coefficient the carriers' own sign, and leave the Fermi level within 0.5 eV of the gap. At 900 K it is still rising at one of those limits."]}, "run_times": {"this_property": ["r²SCAN+SOC single point with band energies, 4 runs (13 atoms, 80 k-points): from 8 s (bands at 42 k-points) to 12 s (bands at 78 k-points) on 16 vCPUs (AMD EPYC), summing to 38 s.", "Gaussian-process model of a hybrid's correction to the bands, 3 runs: 1 s each on 4 vCPUs (Intel Xeon), summing to 3 s.", "HSE06+SOC single point with band energies, 2 runs (13 atoms, 48 k-points, light settings): 38 s (bands at 26 k-points) and 50 s (bands at 20 k-points) on 16 vCPUs (AMD EPYC).", "BoltzTraP2, band interpolation and Boltzmann transport (13 atoms, 5 bands, 172 irreducible k-points): 7 s on 4 vCPUs (Intel Xeon).", "BoltzTraP2, band interpolation and search for valleys (13 atoms, 5 bands, 172 irreducible k-points): 4 s on 4 vCPUs (Intel Xeon).", "Together these used 35 vCPU-minutes."]}}